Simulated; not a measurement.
{"formula": "VCoPt3", "space_group": "C2/c", "property": "electric field gradients and quadrupole couplings", "method": {"name": "r²SCAN", "program": "dft", "known_error": "These runs use the DFT code's usual PAW data, as the ground state did."}, "notes": ["The gradients are for atoms at rest. Vzz is the tensor's principal value of largest size. A coupling is the size of eQVzz/h, for the isotope's tabulated quadrupole moment Q (Stone, IAEA, INDC(NDS)-0833, 2021). A site's number counts its element's sites in the structure's order.", "Spin–orbit coupling is left out, which can move the gradients at and beside Pt. In our tests it moved some heavy elements' by next to nothing, and Bi's in Bi₂Se₃ by over half.", "The gradients are those of the magnetic state, whose order, uneven filling of the orbitals or slight distortion can give a site a gradient or an asymmetry that the structure's symmetry forbids. Where it makes a site's atoms differ, the largest is given. An NQR line leaves out the hyperfine field of that order, which would split it.", "The remaining notes are on the crystal's structure and ground state.", "r²SCAN puts the magnetic metals Cr, Fe and Co too low in energy beside many of their compounds, so one that has been made can seem unstable, most of all where that element is among its competing phases.", "r²SCAN can give a metal moments that are too large, or that the real one lacks, and can choose the wrong order."], "caution": "Some of these results are doubtful; see the notes after them.", "values": {"sites": {"V": {"Vzz_1e21_V_per_m2": 1.33, "asymmetry": 0.13, "isotope": "51V", "quadrupole_coupling_size_MHz": 1.67, "highest_NQR_line_MHz": 0.357}, "Co": {"Vzz_1e21_V_per_m2": -4.51, "asymmetry": 0.79, "isotope": "59Co", "quadrupole_coupling_size_MHz": 45.8, "highest_NQR_line_MHz": 9.18}, "Pt1": {"Vzz_1e21_V_per_m2": 6.88, "asymmetry": 0.15, "Vzz_axis": "at 37° to its shortest bond (to V)"}, "Pt2": {"Vzz_1e21_V_per_m2": 6.75, "asymmetry": 0.34, "Vzz_axis": "at 89° to its shortest bond (to Pt)"}, "Pt3": {"Vzz_1e21_V_per_m2": 9.87, "asymmetry": 0.21, "Vzz_axis": "at 38° to its shortest bond (to V)"}}}, "structure": {"cell": {"a": 4.639, "b": 13.871, "c": 4.628, "beta": 108.32}, "sites": [["V", "4e", 0, 0.1474, 0.25], ["Co", "4e", 0, 0.35, 0.25], ["Pt", "4e", 0, 0.5571, 0.25], ["Pt", "4e", 0, 0.7496, 0.25], ["Pt", "4e", 0, 0.9441, 0.25]], "relaxed_in": "r²SCAN", "starting_structure": "a calculated one from the Alexandria database"}, "ground_state": {"method": "r²SCAN", "program": "dft", "energy_above_hull_meV_per_atom": 44, "magnetic_order": "antiferromagnetic"}, "notes_on_the_results": {"notes": ["By Löwdin's projections in the DFT code, Pt1's d orbitals hold 8.97 electrons, and dxy + dx²−y² − (dxz + dyz)/2 − dz² is −0.01, with z along the axis of Vzz; Pt2's d orbitals hold 8.94 electrons, and dxy + dx²−y² − (dxz + dyz)/2 − dz² is −0.06, with z along the axis of Vzz; Pt3's d orbitals hold 8.97 electrons, and dxy + dx²−y² − (dxz + dyz)/2 − dz² is −0.01, with z along the axis of Vzz. These counts move charge from anions to cations, so they compare only between sites with like neighbours, and to about 0.03 electron. A positive imbalance makes Vzz more positive, but uneven p orbitals, which aren't counted, often outweigh it.", "The gradient at Pt1, Pt2 and Pt3 is what is left of large parts that cancel.", "At V and Co, a coarser mesh of k-points may change the gradient by up to a quarter, or by 0.04 × 10²¹ V/m² where it is small.", "We haven't compared a gradient at Pt1, Pt2 and Pt3 with measurement, so the known error doesn't cover it."]}, "run_times": {"this_property": ["r²SCAN single point with electric field gradients (20 atoms, 756 k-points, spin-polarised): 4.8 min on 60 vCPUs (Intel Xeon).", "r²SCAN single point with electric field gradients on a coarser k-mesh as a check (20 atoms, 336 k-points, spin-polarised): 4.5 min on 16 vCPUs (Intel Xeon).", "r²SCAN single point (20 atoms, 378 k-points, spin-polarised): 4.2 min on 16 vCPUs (Intel Xeon).", "Together these used 7.1 vCPU-hours."]}}